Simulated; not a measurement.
{"formula": "C5H11N13O7", "space_group": "P-1", "property": "Bader charges", "method": {"name": "r²SCAN+rVV10, with Bader's analysis of the density", "program": "our DFT code", "known_error": "In our tests on over 100 crystals, our DFT code's and VASP's mean charges of an element differed by 0.01 e in the median, and by about 0.3 e at most, in perchlorates, where our DFT code's match a calculation with all the electrons."}, "notes": ["Sites are numbered by element in the order of the structure's list, and are given only where an element's atoms differ by 0.05 e or more.", "A Bader charge is not an oxidation state: in a salt it's usually smaller, and in an alloy it also counts how the atoms share the space.", "Our own script averages the atoms' charges, and gives any maximum of the density on a bond between two like atoms of a non-metal or metalloid to those atoms.", "The remaining notes are on the crystal's structure and ground state.", "In a crystal of molecules, the gap in r²SCAN+rVV10 was typically 35 to 45% narrower than by G₀W₀ in our tests."], "values": {"mean_charges_e": {"C": 1.49, "H": 0.55, "O": -0.67, "N": -0.67}, "charges_of_unlike_sites_e": {"C1": 1.76, "C2": 1.16, "C3": 1.13, "C4": 1.64, "C5": 1.75, "H1": 0.6, "H2": 0.51, "H3": 0.62, "H4": 0.64, "H5": 0.54, "H6": 0.47, "H7": 0.57, "H8": 0.53, "H9": 0.52, "H10": 0.45, "H11": 0.55, "O1": -0.58, "O2": -1.25, "O3": -0.61, "O4": -0.55, "O5": -0.58, "O6": -0.57, "O7": -0.58, "N1": -0.87, "N2": -0.72, "N3": -1.33, "N4": 0.88, "N5": -1.33, "N6": -0.66, "N7": -0.93, "N8": -0.96, "N9": -0.7, "N10": -1.33, "N11": 0.87, "N12": -0.75, "N13": -0.88}, "mean_basin_volumes_Å3": {"C": 5.3, "H": 2.3, "O": 15.4, "N": 12.0}}, "structure": {"cell": {"a": 6.253, "b": 9.647, "c": 11.062, "alpha": 77.82, "beta": 76.99, "gamma": 88.97}, "sites": [["C", "2i", 0.1405, 0.0407, 0.1406], ["C", "2i", 0.1653, 0.8231, 0.2424], ["C", "2i", 0.2163, 0.6749, 0.2687], ["C", "2i", 0.3144, 0.4658, 0.2336], ["C", "2i", 0.3411, 0.3438, 0.4201], ["H", "2i", -0.0041, 0.1056, 0.3184], ["H", "2i", 0.1069, 0.2489, 0.073], ["H", "2i", 0.1174, 0.825, 0.5018], ["H", "2i", 0.1491, 0.7022, 0.6157], ["H", "2i", 0.2159, 0.1508, 0.9573], ["H", "2i", 0.2047, 0.6082, 0.0043], ["H", "2i", 0.2594, 0.8802, 0.0387], ["H", "2i", 0.294, 0.3739, 0.6005], ["H", "2i", 0.3923, 0.2075, 0.5766], ["H", "2i", 0.4642, 0.6493, 1.0017], ["H", "2i", 0.4641, 0.1702, 0.3367], ["O", "2i", 0.0837, 0.6084, 0.8536], ["O", "2i", 0.1345, 0.8046, 0.5891], ["O", "2i", 0.2032, 0.5224, 0.6857], ["O", "2i", 0.2436, 0.4063, 0.87], ["O", "2i", 0.3235, 0.1407, 0.7944], ["O", "2i", 0.379, 0.9153, 0.8542], ["O", "2i", 0.4557, 0.0166, 0.6542], ["N", "2i", 0.0701, 0.0291, 0.2665], ["N", "2i", 0.0852, 0.8936, 0.3302], ["N", "2i", 0.1483, 0.1544, 0.0501], ["N", "2i", 0.1772, 0.5117, 0.8047], ["N", "2i", 0.2021, 0.9097, 0.1239], ["N", "2i", 0.2178, 0.6011, 0.383], ["N", "2i", 0.2702, 0.5983, 0.1743], ["N", "2i", 0.2789, 0.4707, 0.3587], ["N", "2i", 0.3041, 0.6569, 0.0458], ["N", "2i", 0.3437, 0.3061, 0.5408], ["N", "2i", 0.3853, 0.0236, 0.7687], ["N", "2i", 0.3867, 0.3462, 0.2077], ["N", "2i", 0.4006, 0.2702, 0.328]], "relaxed_in": "r²SCAN+rVV10", "starting_structure": "a measured one from the Crystallography Open Database"}, "ground_state": {"method": "r²SCAN+rVV10", "program": "our DFT code", "energy_above_hull_meV_per_atom": 401, "magnetic_order": "none"}, "notes_on_the_results": {"notes": ["The remaining notes are on the crystal's structure and ground state.", "Its volume ends 5% smaller than in the measured structure from which it began. The calculation leaves out thermal and zero-point expansion."]}, "run_times": {"this_property": ["Our DFT code, r²SCAN+rVV10 single point with Bader charges (72 atoms, 60 k-points): 52 s on 16 vCPUs (Intel Xeon)."]}}